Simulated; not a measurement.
{"pair": "Cu–Ga", "atomic_numbers": [29, 31], "series": ["Short-range repulsion between Cu and another atom", "Short-range repulsion between Ga and another atom"], "about": "The energy of two neutral atoms as they're pushed together, over that of the separate atoms in the same method. It sets how an ion scatters and slows in plasma etching, sputtering and implantation. Each value is that of the lowest electronic state found with the nuclei at rest. A real collision can be too fast to stay in that state, and can eject electrons, and in a solid the neighbours change the last few eV.", "method": "All-electron calculations in PySCF, spin-unrestricted, with scalar relativity (spin-free X2C), Gaussian nuclei, density fitting and no spin–orbit coupling. The basis is Dyall's uncontracted all-electron triple-zeta one, to which we added even-tempered diffuse functions, and d and f functions in its gaps. It has no counterpoise correction. Of the functionals, r²SCAN is the main one, and only ωB97M-V has a term for dispersion.", "search": "At each distance r²SCAN searched the spins and the numbers of filled σ, π, δ and φ orbitals, in the like double-zeta basis, with real orbitals and the symmetry C2v. It moved one electron at a time, tried the neighbouring distances' configurations and orbitals, and tried opposite spins on the two atoms. The other methods ranked up to twelve of its configurations within 2 eV of its lowest, in that basis. Its own lowest few and each of theirs were then run in the triple-zeta basis, where each method gives its lowest. They all start from r²SCAN's orbitals, so they can miss a state that it puts higher or lacks, as where Hartree–Fock would part the two spins further, or slide into another of the same symmetry. No solution's stability was tested, so one may be a saddle point, and too high. For each free atom, up to eight within 2 eV were run in every method. A d-block atom was also run from every high-spin filling of its s and d orbitals, and of their hybrids. Under about 100 eV, Hartree–Fock then made a like search of its own for the pair, and gives the lower of its two results. MP2 and CCSD(T) weren't run on that search's states.", "correlated_methods": "CCSD(T) is unrestricted MP2 in the triple-zeta basis, plus the difference between CCSD(T) and MP2 in the double-zeta one, without its highest empty orbitals. For the pair it's the lowest over the configurations that are lowest in r²SCAN, ωB97M-V or MP2. A run with an amplitude over 0.6 has broken down, and isn't counted, for the pair or for an atom. CCSD(T) also needs the same Hartree–Fock determinant in both bases. So under 100 eV it isn't given where a jump in the difference between their MP2 correlation energies suggests otherwise, as at about 0.2% of points. MP2 and CCSD(T) correlate the outer 24 of the 60 electrons, and are given only at distances where a gap still lies between those and the rest. In MP2 tests of four heavy pairs that freeze shallow shells, that raised the repulsion by up to 4% at 20 to 110 eV, and by up to 16% at a few eV.", "formulas": "ZBL, Kr–C and Molière aren't calculations of this pair. They're the general screened Coulomb formulas that simulators of sputtering and implantation use, with the last two on Firsov's screening length, as in SDTrimSP's manual (Mutzke et al., report IPP 2019-02).", "numerical_checks": "A sample of 89 pairs was searched again, about twice as widely. Atoms with open d shells are the hardest to search, and there is one such atom in 39 of those pairs, and two in 14. Of the sample's 1845 distances, the second search was over 0.05 eV lower at 5 (at worst by 0.08 eV, for Mg–La at 2.2 Å, or 4% of its energy of 2.11 eV), and the first at 4 (at worst by 0.12 eV, for Br–Zr at 2 Å, or 7.1% of its energy of -1.67 eV). At 24 test geometries of 12 pairs, a much finer grid, exact integrals on the same density, and dropping fewer nearly dependent functions each moved r²SCAN's repulsion by at most 0.004 eV, and at most 0.7%.", "lab_check": "This sort of pair hasn't been checked against measurements, which we have only for pairs of noble gases. Pairs of noble gases missed our check against 26 curves of 14 pairs, which were fitted to the scattering of fast beams between 1954 and 1974, and mostly come from one review (Leonas, Sov. Phys. Usp. 15, 266 (1973)). At the middles of those curves, from 0.4 to 78 eV, r²SCAN's closest approach is off by a mean 5.4% (the mark was 5%, the signed mean is +3.7% and the worst 13%), CCSD(T)'s by 5.4% and the ZBL formula's by 9.7%. In its changes between pairs, of a mean 0.61 Å, r²SCAN is off by 21% (the mark was a third), with the right sign in 219 of the 222 over 0.1 Å.", "doubts": ["Some of these results are doubtful; see the notes after them."], "free_atoms_in_r²SCAN": {"Cu": {"spin": 1, "highest_filled_level_eV": -4.91}, "Ga": {"spin": 1, "highest_filled_level_eV": -3.18}}, "energies_eV": [{"distance_Å": 0.25, "r²SCAN": 9294.7, "LDA": 9275.9, "PBE0": 9290.2, "ωB97M-V": 9295.0, "Hartree–Fock": 9297.3, "ZBL": 9514.0, "Kr–C": 9460.3, "Molière": 9439.6}, {"distance_Å": 0.3, "r²SCAN": 6071.0, "LDA": 6056.0, "PBE0": 6067.2, "ωB97M-V": 6071.4, "Hartree–Fock": 6070.9, "ZBL": 6178.6, "Kr–C": 6195.1, "Molière": 6392.3}, {"distance_Å": 0.35, "r²SCAN": 4103.8, "LDA": 4092.7, "PBE0": 4100.9, "ωB97M-V": 4104.5, "Hartree–Fock": 4102.7, "ZBL": 4187.5, "Kr–C": 4224.0, "Molière": 4530.6}, {"distance_Å": 0.4, "r²SCAN": 2760.3, "LDA": 2752.5, "PBE0": 2758.3, "ωB97M-V": 2761.3, "Hartree–Fock": 2756.9, "ZBL": 2934.4, "Kr–C": 2970.0, "Molière": 3316.3}, {"distance_Å": 0.45, "r²SCAN": 1918.0, "LDA": 1912.1, "PBE0": 1916.6, "ωB97M-V": 1918.8, "Hartree–Fock": 1914.1, "ZBL": 2112.2, "Kr–C": 2140.4, "Molière": 2484.7}, {"distance_Å": 0.5, "r²SCAN": 1378.8, "LDA": 1374.6, "PBE0": 1378.1, "ωB97M-V": 1380.2, "Hartree–Fock": 1375.6, "ZBL": 1554.1, "Kr–C": 1574.4, "Molière": 1894.0}, {"distance_Å": 0.6, "r²SCAN": 770.0, "LDA": 766.7, "PBE0": 770.3, "ωB97M-V": 771.9, "Hartree–Fock": 771.4, "ZBL": 886.1, "Kr–C": 894.9, "Molière": 1141.3}, {"distance_Å": 0.7, "r²SCAN": 450.9, "LDA": 448.2, "PBE0": 451.5, "ωB97M-V": 452.6, "Hartree–Fock": 452.8, "MP2": 453.8, "CCSD(T)": 453.1, "ZBL": 532.3, "Kr–C": 535.6, "Molière": 711.0}, {"distance_Å": 0.8, "r²SCAN": 267.6, "LDA": 265.8, "PBE0": 268.2, "ωB97M-V": 268.9, "Hartree–Fock": 268.8, "MP2": 269.5, "CCSD(T)": 268.9, "ZBL": 332.4, "Kr–C": 333.2, "Molière": 453.1}, {"distance_Å": 0.9, "r²SCAN": 162.0, "LDA": 160.5, "PBE0": 163.2, "ωB97M-V": 163.6, "Hartree–Fock": 164.4, "MP2": 164.0, "CCSD(T)": 163.3, "ZBL": 213.8, "Kr–C": 213.6, "Molière": 293.5}, {"distance_Å": 1.0, "r²SCAN": 97.06, "LDA": 95.84, "PBE0": 98.18, "ωB97M-V": 98.63, "Hartree–Fock": 99.08, "MP2": 97.73, "CCSD(T)": 97.87, "ZBL": 141.0, "Kr–C": 140.0, "Molière": 192.6}, {"distance_Å": 1.1, "r²SCAN": 58.24, "LDA": 57.14, "PBE0": 59.15, "ωB97M-V": 59.53, "Hartree–Fock": 60.26, "MP2": 58.59, "CCSD(T)": 58.74, "ZBL": 94.93, "Kr–C": 93.37, "Molière": 127.7}, {"distance_Å": 1.2, "r²SCAN": 35.08, "LDA": 34.19, "PBE0": 35.93, "ωB97M-V": 36.26, "Hartree–Fock": 37.31, "MP2": 35.42, "CCSD(T)": 35.59, "ZBL": 65.09, "Kr–C": 63.13, "Molière": 85.34}, {"distance_Å": 1.3, "r²SCAN": 21.17, "LDA": 20.28, "PBE0": 21.98, "ωB97M-V": 22.26, "Hartree–Fock": 23.47, "MP2": 21.53, "CCSD(T)": 21.74, "ZBL": 45.38, "Kr–C": 43.13, "Molière": 57.44}, {"distance_Å": 1.4, "r²SCAN": 12.59, "LDA": 11.49, "PBE0": 13.35, "ωB97M-V": 13.48, "Hartree–Fock": 14.97, "MP2": 12.78, "CCSD(T)": 12.95, "ZBL": 32.12, "Kr–C": 29.72, "Molière": 38.89}, {"distance_Å": 1.5, "r²SCAN": 6.966, "LDA": 5.942, "PBE0": 7.694, "ωB97M-V": 7.799, "Hartree–Fock": 9.629, "MP2": 7.144, "CCSD(T)": 7.36, "ZBL": 23.05, "Kr–C": 20.62, "Molière": 26.47}, {"distance_Å": 1.6, "r²SCAN": 3.367, "LDA": 2.405, "PBE0": 4.056, "ωB97M-V": 4.136, "Hartree–Fock": 6.202, "MP2": 3.53, "CCSD(T)": 3.763, "ZBL": 16.76, "Kr–C": 14.39, "Molière": 18.1}, {"distance_Å": 1.8, "r²SCAN": -0.422, "LDA": -1.274, "PBE0": 0.179, "ωB97M-V": 0.221, "Hartree–Fock": 2.521, "MP2": -0.254, "CCSD(T)": -0.054, "ZBL": 9.167, "Kr–C": 7.101, "Molière": 8.553}, {"distance_Å": 2.0, "r²SCAN": -1.915, "LDA": -2.676, "PBE0": -1.405, "ωB97M-V": -1.389, "Hartree–Fock": 0.935, "MP2": -1.707, "CCSD(T)": -1.587, "ZBL": 5.214, "Kr–C": 3.554, "Molière": 4.093}], "closest_approach": {"about": "The turning point of a head-on collision with that energy in the centre-of-mass frame, by interpolating each method's energies.", "values": [{"energy_eV": 1, "distance_Å": {"r²SCAN": 1.702, "LDA": 1.657, "PBE0": 1.74, "ωB97M-V": 1.743, "Hartree–Fock": 1.987, "MP2": 1.711, "CCSD(T)": 1.724, "ZBL": 2.652, "Kr–C": 2.374, "Molière": 2.39}, "formulas'_errors_in_%_of_r²SCAN's_distance": {"ZBL": 55.8, "Kr–C": 39.5, "Molière": 40.4}, "of_the_methods_but_Hartree–Fock": {"spread_in_%_of_r²SCAN's_distance": 5.1, "against_ZBL": "all stop the atoms closer together"}}, {"energy_eV": 3, "distance_Å": {"r²SCAN": 1.613, "LDA": 1.579, "PBE0": 1.639, "ωB97M-V": 1.642, "Hartree–Fock": 1.762, "MP2": 1.619, "CCSD(T)": 1.628, "ZBL": 2.208, "Kr–C": 2.049, "Molière": 2.085}, "formulas'_errors_in_%_of_r²SCAN's_distance": {"ZBL": 36.9, "Kr–C": 27.0, "Molière": 29.3}, "of_the_methods_but_Hartree–Fock": {"spread_in_%_of_r²SCAN's_distance": 3.9, "against_ZBL": "all stop the atoms closer together"}}, {"energy_eV": 10, "distance_Å": {"r²SCAN": 1.441, "LDA": 1.423, "PBE0": 1.454, "ωB97M-V": 1.456, "Hartree–Fock": 1.491, "MP2": 1.444, "CCSD(T)": 1.447, "ZBL": 1.77, "Kr–C": 1.702, "Molière": 1.758}, "formulas'_errors_in_%_of_r²SCAN's_distance": {"ZBL": 22.9, "Kr–C": 18.2, "Molière": 22.0}, "of_the_methods_but_Hartree–Fock": {"spread_in_%_of_r²SCAN's_distance": 2.3, "against_ZBL": "all stop the atoms closer together"}}, {"energy_eV": 30, "distance_Å": {"r²SCAN": 1.231, "LDA": 1.225, "PBE0": 1.237, "ωB97M-V": 1.239, "Hartree–Fock": 1.247, "MP2": 1.233, "CCSD(T)": 1.235, "ZBL": 1.42, "Kr–C": 1.397, "Molière": 1.467}, "formulas'_errors_in_%_of_r²SCAN's_distance": {"ZBL": 15.4, "Kr–C": 13.5, "Molière": 19.2}, "of_the_methods_but_Hartree–Fock": {"spread_in_%_of_r²SCAN's_distance": 1.1, "against_ZBL": "all stop the atoms closer together"}}, {"energy_eV": 100, "distance_Å": {"r²SCAN": 0.994, "LDA": 0.992, "PBE0": 0.996, "ωB97M-V": 0.997, "Hartree–Fock": 0.998, "MP2": 0.996, "CCSD(T)": 0.996, "ZBL": 1.087, "Kr–C": 1.083, "Molière": 1.16}, "formulas'_errors_in_%_of_r²SCAN's_distance": {"ZBL": 9.3, "Kr–C": 8.9, "Molière": 16.7}, "of_the_methods_but_Hartree–Fock": {"spread_in_%_of_r²SCAN's_distance": 0.6, "against_ZBL": "all stop the atoms closer together"}}, {"energy_eV": 300, "distance_Å": {"r²SCAN": 0.778, "LDA": 0.777, "PBE0": 0.778, "ωB97M-V": 0.779, "Hartree–Fock": 0.778, "MP2": 0.779, "CCSD(T)": 0.779, "ZBL": 0.823, "Kr–C": 0.823, "Molière": 0.895}, "formulas'_errors_in_%_of_r²SCAN's_distance": {"ZBL": 5.8, "Kr–C": 5.8, "Molière": 15.1}, "of_the_methods_but_Hartree–Fock": {"spread_in_%_of_r²SCAN's_distance": 0.3, "against_ZBL": "all stop the atoms closer together"}}, {"energy_eV": 1000, "distance_Å": {"r²SCAN": 0.554, "LDA": 0.553, "PBE0": 0.554, "ωB97M-V": 0.554, "Hartree–Fock": 0.554, "ZBL": 0.578, "Kr–C": 0.58, "Molière": 0.627}, "formulas'_errors_in_%_of_r²SCAN's_distance": {"ZBL": 4.3, "Kr–C": 4.7, "Molière": 13.3}, "of_the_methods_but_Hartree–Fock": {"spread_in_%_of_r²SCAN's_distance": 0.2, "against_ZBL": "all stop the atoms closer together"}}, {"energy_eV": 3000, "distance_Å": {"r²SCAN": 0.3892, "LDA": 0.3889, "PBE0": 0.3891, "ωB97M-V": 0.3893, "Hartree–Fock": 0.3891, "ZBL": 0.3968, "Kr–C": 0.3985, "Molière": 0.417}, "formulas'_errors_in_%_of_r²SCAN's_distance": {"ZBL": 1.9, "Kr–C": 2.4, "Molière": 7.1}, "of_the_methods_but_Hartree–Fock": {"spread_in_%_of_r²SCAN's_distance": 0.1, "against_ZBL": "all stop the atoms closer together"}}]}, "momentum_transfer_cross_section": {"about": "The classical scattering integral of 1 − cos θ over the impact area, at that energy in the centre-of-mass frame, by our own quadrature. A calculated curve counts only where it's positive, so the pair's attraction is left out. The nuclear stopping is the energy that the moving atom loses to one at rest, integrated over the impact area, and so is that area times half its loss in a head-on collision. It's for the elements' mean masses, and leaves out electronic stopping.", "values": [{"energy_eV": 100, "area_Å²": {"r²SCAN": 3.57, "LDA": 3.55, "PBE0": 3.58, "ωB97M-V": 3.59, "MP2": 3.57, "CCSD(T)": 3.58, "ZBL": 4.37, "Kr–C": 4.32, "Molière": 4.89}, "formulas'_errors_in_%_of_r²SCAN's_area": {"ZBL": 22.5, "Kr–C": 21.2, "Molière": 37.2}, "nuclear_stopping": {"Cu on Ga": {"energy_in_the_laboratory_eV": 191, "eV_Å²": {"r²SCAN": 340.0, "ZBL": 417.0}}, "Ga on Cu": {"energy_in_the_laboratory_eV": 210, "eV_Å²": {"r²SCAN": 373.0, "ZBL": 457.0}}}}, {"energy_eV": 300, "area_Å²": {"r²SCAN": 2.27, "LDA": 2.26, "PBE0": 2.27, "ωB97M-V": 2.28, "MP2": 2.28, "CCSD(T)": 2.28, "ZBL": 2.58, "Kr–C": 2.58, "Molière": 3.02}, "formulas'_errors_in_%_of_r²SCAN's_area": {"ZBL": 13.5, "Kr–C": 13.7, "Molière": 33.2}, "nuclear_stopping": {"Cu on Ga": {"energy_in_the_laboratory_eV": 573, "eV_Å²": {"r²SCAN": 649.0, "ZBL": 737.0}}, "Ga on Cu": {"energy_in_the_laboratory_eV": 629, "eV_Å²": {"r²SCAN": 713.0, "ZBL": 809.0}}}}, {"energy_eV": 1000, "area_Å²": {"r²SCAN": 1.22, "LDA": 1.21, "PBE0": 1.22, "ωB97M-V": 1.22, "ZBL": 1.33, "Kr–C": 1.33, "Molière": 1.58}, "formulas'_errors_in_%_of_r²SCAN's_area": {"ZBL": 8.9, "Kr–C": 9.5, "Molière": 29.8}, "nuclear_stopping": {"Cu on Ga": {"energy_in_the_laboratory_eV": 1911, "eV_Å²": {"r²SCAN": 1160.0, "ZBL": 1260.0}}, "Ga on Cu": {"energy_in_the_laboratory_eV": 2097, "eV_Å²": {"r²SCAN": 1270.0, "ZBL": 1390.0}}}}, {"energy_eV": 3000, "area_Å²": {"r²SCAN": 0.616, "LDA": 0.614, "PBE0": 0.615, "ωB97M-V": 0.616, "ZBL": 0.656, "Kr–C": 0.662, "Molière": 0.754}, "formulas'_errors_in_%_of_r²SCAN's_area": {"ZBL": 6.5, "Kr–C": 7.5, "Molière": 22.4}, "nuclear_stopping": {"Cu on Ga": {"energy_in_the_laboratory_eV": 5734, "eV_Å²": {"r²SCAN": 1760.0, "ZBL": 1880.0}}, "Ga on Cu": {"energy_in_the_laboratory_eV": 6292, "eV_Å²": {"r²SCAN": 1930.0, "ZBL": 2060.0}}}}]}, "electronic_states": {"about": "In r²SCAN. The screening is the energy as a share of the bare nuclei's repulsion. The spin is the excess of electrons with one spin over those with the other, or 2S. Where S² is well over S(S + 1), the determinant mixes several spin states, and its spin needn't be the true ground state's. Other methods' spins are given where their lowest configuration's differs. A dipole is positive if the second atom's end is. The next configuration's energy is over the lowest's, and is given only where one that was run lies within 1 eV. It has to differ in its numbers of σ, π, δ or φ electrons, or of doubly filled orbitals.", "values": [{"distance_Å": 0.25, "screening": 0.179, "electrons": "25 σ, 24 π, 11 δ", "spin": 2, "S²": 2.0, "highest_filled_level_eV": -6.48, "dipole_D": -1.27, "starts_tried": 16}, {"distance_Å": 0.3, "screening": 0.141, "electrons": "26 σ, 24 π, 10 δ", "spin": 2, "S²": 2.0, "highest_filled_level_eV": -5.88, "dipole_D": 0.26, "next_configuration_eV": 0.3, "starts_tried": 16}, {"distance_Å": 0.35, "screening": 0.111, "electrons": "27 σ, 24 π, 9 δ", "spin": 2, "S²": 2.0, "highest_filled_level_eV": -3.51, "dipole_D": 0.16, "next_configuration_eV": 0.39, "starts_tried": 19}, {"distance_Å": 0.4, "screening": 0.0853, "electrons": "27 σ, 24 π, 9 δ", "spin": 2, "S²": 2.0, "highest_filled_level_eV": -2.82, "dipole_D": 0.14, "next_configuration_eV": 0.55, "starts_tried": 19}, {"distance_Å": 0.45, "screening": 0.0667, "electrons": "27 σ, 24 π, 9 δ", "spin": 2, "S²": 2.0, "highest_filled_level_eV": -2.2, "dipole_D": 0.27, "spin_in_other_methods": {"LDA": 0, "PBE0": 0, "ωB97M-V": 0}, "next_configuration_eV": 0.09, "starts_tried": 18}, {"distance_Å": 0.5, "screening": 0.0533, "electrons": "27 σ, 25 π, 8 δ", "spin": 2, "S²": 2.01, "highest_filled_level_eV": -2.42, "dipole_D": 1.48, "spin_in_other_methods": {"ωB97M-V": 0}, "next_configuration_eV": 0.41, "starts_tried": 18}, {"distance_Å": 0.6, "screening": 0.0357, "electrons": "26 σ, 26 π, 8 δ", "spin": 2, "S²": 2.01, "highest_filled_level_eV": -5.2, "dipole_D": 0.65, "starts_tried": 13}, {"distance_Å": 0.7, "screening": 0.0244, "electrons": "25 σ, 27 π, 8 δ", "spin": 2, "S²": 2.01, "highest_filled_level_eV": -6.32, "dipole_D": -0.2, "spin_in_other_methods": {"MP2": 0}, "next_configuration_eV": 0.49, "starts_tried": 13}, {"distance_Å": 0.8, "screening": 0.0165, "electrons": "25 σ, 27 π, 8 δ", "spin": 2, "S²": 2.01, "highest_filled_level_eV": -5.94, "dipole_D": -0.08, "next_configuration_eV": 0.43, "starts_tried": 12}, {"distance_Å": 0.9, "screening": 0.0113, "electrons": "26 σ, 26 π, 8 δ", "spin": 2, "S²": 2.03, "highest_filled_level_eV": -5.41, "dipole_D": 0.02, "spin_in_other_methods": {"Hartree–Fock": 4}, "next_configuration_eV": 0.51, "starts_tried": 16}, {"distance_Å": 1.0, "screening": 0.0075, "electrons": "26 σ, 26 π, 8 δ", "spin": 2, "S²": 2.24, "highest_filled_level_eV": -5.14, "dipole_D": -0.86, "spin_in_other_methods": {"Hartree–Fock": 4}, "next_configuration_eV": 0.72, "starts_tried": 16}, {"distance_Å": 1.1, "screening": 0.00495, "electrons": "27 σ, 25 π, 8 δ", "spin": 2, "S²": 2.01, "highest_filled_level_eV": -4.67, "dipole_D": 0.55, "next_configuration_eV": 0.1, "starts_tried": 15}, {"distance_Å": 1.2, "screening": 0.00325, "electrons": "27 σ, 25 π, 8 δ", "spin": 2, "S²": 2.01, "highest_filled_level_eV": -4.37, "dipole_D": 0.47, "next_configuration_eV": 0.54, "starts_tried": 12}, {"distance_Å": 1.3, "screening": 0.00213, "electrons": "27 σ, 25 π, 8 δ", "spin": 2, "S²": 2.01, "highest_filled_level_eV": -4.15, "dipole_D": 0.32, "spin_in_other_methods": {"LDA": 0}, "next_configuration_eV": 0.29, "starts_tried": 12}, {"distance_Å": 1.4, "screening": 0.00136, "electrons": "28 σ, 24 π, 8 δ", "spin": 0, "S²": 0.0, "highest_filled_level_eV": -4.28, "dipole_D": 0.46, "spin_in_other_methods": {"Hartree–Fock": 2}, "next_configuration_eV": 0.02, "starts_tried": 11}, {"distance_Å": 1.5, "screening": 0.000807, "electrons": "28 σ, 24 π, 8 δ", "spin": 0, "S²": 0.0, "highest_filled_level_eV": -4.37, "dipole_D": 0.28, "spin_in_other_methods": {"Hartree–Fock": 2}, "next_configuration_eV": 0.28, "starts_tried": 11}, {"distance_Å": 1.6, "screening": 0.000416, "electrons": "28 σ, 24 π, 8 δ", "spin": 0, "S²": 0.0, "highest_filled_level_eV": -4.46, "dipole_D": 0.15, "spin_in_other_methods": {"Hartree–Fock": 2}, "next_configuration_eV": 0.5, "starts_tried": 8}, {"distance_Å": 1.8, "screening": -5.87e-05, "electrons": "28 σ, 24 π, 8 δ", "spin": 0, "S²": 0.0, "highest_filled_level_eV": -4.59, "dipole_D": 0.07, "spin_in_other_methods": {"Hartree–Fock": 2}, "next_configuration_eV": 0.84, "starts_tried": 12}, {"distance_Å": 2.0, "screening": -0.000296, "electrons": "28 σ, 24 π, 8 δ", "spin": 0, "S²": 0.0, "highest_filled_level_eV": -4.67, "dipole_D": 0.17, "starts_tried": 12}]}, "convergence_with_the_basis": [{"distance_Å": 0.4, "r²SCAN_eV": {"double_zeta": 2812.7, "triple_zeta": 2760.3, "quadruple_zeta": 2756.1}, "triple_over_quadruple_in_%": 0.2}, {"distance_Å": 0.8, "r²SCAN_eV": {"double_zeta": 270.5, "triple_zeta": 267.6, "quadruple_zeta": 267.3}, "triple_over_quadruple_in_%": 0.1}, {"distance_Å": 1.2, "r²SCAN_eV": {"double_zeta": 35.29, "triple_zeta": 35.08, "quadruple_zeta": 35.0}, "triple_over_quadruple_in_%": 0.2}, {"distance_Å": 1.6, "r²SCAN_eV": {"double_zeta": 3.406, "triple_zeta": 3.367, "quadruple_zeta": 3.347}, "triple_over_quadruple_in_%": 0.6}], "against_VASP": {"about": "How close VASP's PAW files can come. These are other runs than those above: r²SCAN without spin and with Fermi smearing of 0.3 eV, for the pair and its atoms, so that both codes treat spin and occupations alike. The values are free energies. VASP had its PBE-made files, a cubic box of 11 Å and the stated cutoff. Its error is against PySCF with all electrons, and includes those of its frozen cores, its overlapping spheres, its cutoff and its box, and that of PySCF's basis. The box's reached 3.5% in tests with Cs, at 3 eV. VASP's error is given as a percentage only where the all-electron repulsion is over 3 eV. A null is a run that didn't converge or finish, as VASP's may not where its spheres overlap far.", "values": [{"distance_Å": 0.9, "all_electrons_eV": 162.4, "VASP_eV": {"Cu and Ga at 400 eV": 70.47, "Cu_pv and Ga_d at 400 eV": 131.5, "Cu_sv_GW and Ga_sv_GW at 900 eV": 188.9}, "error_in_%": {"Cu and Ga at 400 eV": -56.6, "Cu_pv and Ga_d at 400 eV": -19.0, "Cu_sv_GW and Ga_sv_GW at 900 eV": 16.3}}, {"distance_Å": 1.0, "all_electrons_eV": 97.58, "VASP_eV": {"Cu and Ga at 400 eV": 40.59, "Cu_pv and Ga_d at 400 eV": 73.28, "Cu_sv_GW and Ga_sv_GW at 900 eV": 102.9}, "error_in_%": {"Cu and Ga at 400 eV": -58.4, "Cu_pv and Ga_d at 400 eV": -24.9, "Cu_sv_GW and Ga_sv_GW at 900 eV": 5.4}}, {"distance_Å": 1.1, "all_electrons_eV": 58.43, "VASP_eV": {"Cu and Ga at 400 eV": 23.54, "Cu_pv and Ga_d at 400 eV": 43.36, "Cu_sv_GW and Ga_sv_GW at 900 eV": 58.94}, "error_in_%": {"Cu and Ga at 400 eV": -59.7, "Cu_pv and Ga_d at 400 eV": -25.8, "Cu_sv_GW and Ga_sv_GW at 900 eV": 0.9}}, {"distance_Å": 1.2, "all_electrons_eV": 35.3, "VASP_eV": {"Cu and Ga at 400 eV": 14.36, "Cu_pv and Ga_d at 400 eV": 27.7, "Cu_sv_GW and Ga_sv_GW at 900 eV": 35.16}, "error_in_%": {"Cu and Ga at 400 eV": -59.3, "Cu_pv and Ga_d at 400 eV": -21.5, "Cu_sv_GW and Ga_sv_GW at 900 eV": -0.4}}, {"distance_Å": 1.3, "all_electrons_eV": 21.31, "VASP_eV": {"Cu and Ga at 400 eV": 9.397, "Cu_pv and Ga_d at 400 eV": 18.52, "Cu_sv_GW and Ga_sv_GW at 900 eV": 21.26}, "error_in_%": {"Cu and Ga at 400 eV": -55.9, "Cu_pv and Ga_d at 400 eV": -13.1, "Cu_sv_GW and Ga_sv_GW at 900 eV": -0.3}}, {"distance_Å": 1.4, "all_electrons_eV": 12.61, "VASP_eV": {"Cu and Ga at 400 eV": 6.353, "Cu_pv and Ga_d at 400 eV": 12.17, "Cu_sv_GW and Ga_sv_GW at 900 eV": 12.66}, "error_in_%": {"Cu and Ga at 400 eV": -49.6, "Cu_pv and Ga_d at 400 eV": -3.5, "Cu_sv_GW and Ga_sv_GW at 900 eV": 0.4}}, {"distance_Å": 1.5, "all_electrons_eV": 7.089, "VASP_eV": {"Cu and Ga at 400 eV": 4.101, "Cu_pv and Ga_d at 400 eV": 7.43, "Cu_sv_GW and Ga_sv_GW at 900 eV": 7.162}, "error_in_%": {"Cu and Ga at 400 eV": -42.1, "Cu_pv and Ga_d at 400 eV": 4.8, "Cu_sv_GW and Ga_sv_GW at 900 eV": 1.0}}, {"distance_Å": 1.6, "all_electrons_eV": 3.55, "VASP_eV": {"Cu and Ga at 400 eV": 2.252, "Cu_pv and Ga_d at 400 eV": 3.906, "Cu_sv_GW and Ga_sv_GW at 900 eV": 3.595}, "error_in_%": {"Cu and Ga at 400 eV": -36.6, "Cu_pv and Ga_d at 400 eV": 10.0, "Cu_sv_GW and Ga_sv_GW at 900 eV": 1.3}}, {"distance_Å": 1.8, "all_electrons_eV": -0.175, "VASP_eV": {"Cu and Ga at 400 eV": -0.404, "Cu_pv and Ga_d at 400 eV": -0.088, "Cu_sv_GW and Ga_sv_GW at 900 eV": -0.173}}, {"distance_Å": 2.0, "all_electrons_eV": -1.642, "VASP_eV": {"Cu and Ga at 400 eV": -1.71, "Cu_pv and Ga_d at 400 eV": -1.624, "Cu_sv_GW and Ga_sv_GW at 900 eV": -1.645}}, {"distance_Å": 2.2, "all_electrons_eV": -2.114, "VASP_eV": {"Cu and Ga at 400 eV": -2.134, "Cu_pv and Ga_d at 400 eV": -2.108, "Cu_sv_GW and Ga_sv_GW at 900 eV": -2.116}}]}, "notes_on_the_results": {"doubts": ["At 0.7, 0.9, 1 Å a coupled-cluster amplitude is over 0.25, so one determinant describes the pair poorly, and MP2 and CCSD(T) are less sure there."]}, "run_times": ["a free atom's levels in PySCF, in r²SCAN and then Hartree–Fock, to choose its frozen core, 2 runs (1 atoms): 3 s each on 16 vCPUs (AMD EPYC).", "all-electron runs of a free atom in PySCF: a search of its configurations in r²SCAN, and then LDA, PBE0, ωB97M-V, Hartree–Fock, MP2 and CCSD(T), 2 runs (1 atoms): 23 to 24 s each on 16 vCPUs (AMD EPYC).", "all-electron runs of the pair at each distance in PySCF: a search of its configurations in r²SCAN, and then LDA, PBE0, ωB97M-V, Hartree–Fock, MP2 and CCSD(T) (2 atoms): 1,383 s on 32 vCPUs (AMD EPYC).", "a search of the pair's configurations, in all-electron Hartree–Fock in PySCF (2 atoms): 958 s on 16 vCPUs (AMD EPYC).", "all-electron runs of a free atom in PySCF, from each high-spin filling of its s and d orbitals: r²SCAN, LDA, PBE0, ωB97M-V, Hartree–Fock, MP2 and CCSD(T) (1 atoms): 27 s on 16 vCPUs (AMD EPYC).", "all-electron r²SCAN single points without spin in PySCF, of the pair and its atoms (2 atoms): 93 s on 16 vCPUs (AMD EPYC)."]}